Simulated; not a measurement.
{"formula": "V3(P2S6)2", "space_group": "C2", "property": "surface energy and work function", "of": {"face": "(0 0 1)", "terminations": ["3 S, with P at 0.50 Å and V at 1.58 Å beneath it as cut", "3 S, with P at 0.49 Å and 2 V at 1.57 Å beneath it as cut"]}, "method": {"name": "r²SCAN+rVV10 on a slab", "program": "dft", "known_error": "In our r²SCAN tests on four faces of Fe and Ni, work functions were 0.25 to 1.0 eV too low, and Fe's mean surface energy matched measurement; other magnets' are untested."}, "notes": ["The slab was started in the crystal's magnetic order, and no other was tried at the face.", "The surface stress is rough: in our test on one face of a metal, it went from 0.8 to 1.9 N/m with the mesh and the thickness.", "Layers, chains or molecules can stay where the learned potential left them, with forces under the limit, so the outer atoms' moves are unsure.", "The moments are sizes, for each element's outermost atoms, however deep those lie. Each is within a sphere whose radius is about 0.4 of its atom's shortest bond, so a change in that bond at the face changes the value by that alone.", "The cut breaks no bond between nearest neighbours.", "The slab's two sides differ, so its energy and stress are their means, and any pair of numbers is in the order of the terminations.", "The slab is bare and stoichiometric. A learned potential (PET-OMat) chose its cut and starting positions, from which r²SCAN+rVV10 relaxed it, with its middle held. A reconstruction may have been missed, and no other thickness was tried.", "The remaining notes are on the crystal's structure and ground state.", "Without a U, r²SCAN+rVV10 can turn an insulating sulfide or selenide with moments into a metal, as r²SCAN did GaV₄S₈ in our tests, though most such metals had no gap in HSE06 either.", "r²SCAN+rVV10 can give a metal moments that are too large, or that the real one lacks, and can choose the wrong order."], "caution": "Some of these results are doubtful; see the notes after them.", "structure": {"cell": {"a": 5.885, "b": 10.238, "c": 12.879, "beta": 99.08}, "sites": [["V", "2a", 0, 0, 0], ["V", "2a", 0, 0.3347, 0], ["V", "2b", 0, 0.8404, 0.5], ["P", "4c", 0.0289, 0.6671, 0.0854], ["P", "4c", 0.031, 0.1632, 0.5849], ["S", "4c", 0.1014, 0.9886, 0.3757], ["S", "4c", 0.1201, 0.1675, 0.8767], ["S", "4c", 0.125, 0.4991, 0.8755], ["S", "4c", 0.1258, 0.6774, 0.3761], ["S", "4c", 0.126, 0.8355, 0.8764], ["S", "4c", 0.1521, 0.3197, 0.3761]], "relaxed_in": "r²SCAN+rVV10", "starting_structure": "a calculated one from the Materials Project", "slab": {"atoms": 19, "thickness_A": 12.7, "surface_cell": {"a": 5.88, "b": 5.9, "gamma": 60.1}}}, "values": {"mean_surface_energy_J_per_m2": 0.16, "cleavage_energy_meV_per_A2": 19.5, "work_function_eV": null, "mean_tensile_surface_stress_averaged_over_directions_N_per_m": 0.0, "outer_atoms_move_out_from_slab_middle_A": [{"S": 0.0}, {"S": 0.01}], "moment_within_spheres_of_topmost_atoms_μB": [{"V": 1.17}, {"V": 2.21}], "their_moment_within_spheres_in_the_crystal_μB": [{"V": 1.21}, {"V": 2.19}]}, "ground_state": {"method": "r²SCAN+rVV10", "program": "dft", "energy_above_hull_meV_per_atom": 14, "magnetic_order": "ferrimagnetic", "kind_of_order_is_decided_in_this_method": false}, "notes_on_the_results": {"notes": ["The crystal has next to no gap, but the slab has one of 0.21 eV, and its Fermi level is taken at the middle of that. So its levels are unreliable, and aren't given as values.", "The remaining notes are on the crystal's structure and ground state.", "The magnetic order is undecided, since the lowest states are too close to rank with confidence."]}, "run_times": {"this_property": ["The learned potential PET-OMat, first guess at the structure, which DFT may not use (19 atoms): 12 s on 4 vCPUs (Intel Xeon).", "The learned potential PET-OMat, screening and relaxations of candidate slabs, 4 runs: from 88 s (at most 96 atoms, 1 face) to 5.7 min (at most 96 atoms, 17 faces) on 16 vCPUs, summing to 11 min.", "r²SCAN+rVV10 relaxation in a fixed cell, 4 runs (spin-polarised, cell with vacuum): from 77 s (19 atoms, 49 k-points, 5 steps) to 16 min (95 atoms, 12 k-points, 8 steps) on 16 vCPUs, summing to 33 min.", "r²SCAN+rVV10 single point, 7 runs (spin-polarised): from 76 s (19 atoms, 100 k-points, cell with vacuum) to 15 min (95 atoms, 24 k-points, cell with vacuum) on 16 vCPUs, summing to 37 min.", "r²SCAN+rVV10 single point with band energies (19 atoms, 100 k-points, bands at 38 k-points, spin-polarised, cell with vacuum): 64 s on 16 vCPUs (AMD EPYC).", "Together these used 22 vCPU-hours.", "These runs were for 4 cuts of its faces together."]}}